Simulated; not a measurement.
{"formula": "Mg5Pd2Ag", "space_group": "Pbam", "property": "electric field gradients and quadrupole couplings", "method": {"name": "r²SCAN", "program": "our DFT code", "known_error": "In our tests on 74 crystals, 83 quadrupole couplings of various elements lay typically 10% from the measured ones, and within 25% four times in five, though small ones can be far off."}, "notes": ["The gradients are for atoms at rest. Vzz is the tensor's principal value of largest size. A coupling is the size of eQVzz/h, for the isotope's tabulated quadrupole moment Q (Stone, IAEA, INDC(NDS)-0833, 2021). A site's number counts its element's sites in the structure's order.", "The gradient at Pd is what is left of large parts that cancel. In our repeats of gradients over 0.3 × 10²¹ V/m² that passed our other checks, our DFT code's and VASP's sizes differed by over a quarter at 3 of 36 sites of Pd and 12 of 55 of Pt."], "caution": "Some of these results are doubtful; see the notes after them.", "structure": {"cell": {"a": 5.692, "b": 11.166, "c": 4.421}, "sites": [["Mg", "2a", 0, 0, 0], ["Mg", "4g", 0.1009, 0.2626, 0], ["Mg", "4h", 0.187, 0.6123, 0.5], ["Pd", "4h", 0.1734, 0.8638, 0.5], ["Ag", "2c", 0, 0.5, 0]], "relaxed_in": "r²SCAN", "starting_structure": "a calculated one from the Alexandria database"}, "values": {"sites": {"Mg1": {"Vzz_1e21_V_per_m2": 0.71, "asymmetry": 0.24, "Vzz_axis": "at 60° to its shortest bond (to Ag)", "isotope": "25Mg", "quadrupole_coupling_size_MHz": 3.44, "highest_NQR_line_MHz": 1.02}, "Mg2": {"Vzz_1e21_V_per_m2": 0.6, "asymmetry": 0.64, "Vzz_axis": "at 48° to its shortest bond (to Ag)", "isotope": "25Mg", "quadrupole_coupling_size_MHz": 2.87, "highest_NQR_line_MHz": 0.806}, "Mg3": {"Vzz_1e21_V_per_m2": 0.34, "asymmetry": 0.46, "Vzz_axis": "along c", "isotope": "25Mg", "quadrupole_coupling_size_MHz": 1.63, "highest_NQR_line_MHz": 0.472}, "Pd": {"Vzz_1e21_V_per_m2": 0.75, "asymmetry": 0.6, "isotope": "105Pd", "quadrupole_coupling_size_MHz": 12.0, "highest_NQR_line_MHz": 3.39}, "Ag": {"Vzz_1e21_V_per_m2": -0.57, "asymmetry": 0.11}}}, "ground_state": {"method": "r²SCAN", "program": "our DFT code", "energy_above_hull_meV_per_atom": 41, "magnetic_order": "none"}, "notes_on_the_results": {"notes": ["At Pd and Ag, a coarser mesh of k-points may change the gradient by up to a quarter, or by 0.04 × 10²¹ V/m² where it is small."]}, "run_times": {"this_property": ["Our DFT code, r²SCAN single point with electric field gradients, 2 runs (16 atoms): 7 s (336 k-points) and 29 s (640 k-points) on 16 vCPUs."]}}